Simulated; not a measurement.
{"formula": "MgNb2Co2", "space_group": "P4/mbm", "property": "Bader charges", "method": {"name": "r²SCAN, with Bader's analysis of the density", "program": "our DFT code", "known_error": "In our tests on over 100 crystals, our DFT code's and VASP's mean charges of an element differed by 0.01 e in the median, and by about 0.3 e at most, in perchlorates, where our DFT code's match a calculation with all the electrons."}, "notes": ["A Bader charge is not an oxidation state: in a salt it's usually smaller, and in an alloy it also counts how the atoms share the space.", "Our own script averages the atoms' charges, and gives any maximum of the density on a bond between two like atoms of a non-metal or metalloid to those atoms.", "Electrons between the atoms, as in an electride, count as an atom's unless the density has a maximum there.", "The remaining notes are on the crystal's structure and ground state.", "r²SCAN puts the magnetic metals Cr, Fe and Co too low in energy beside many of their compounds, so one that has been made can seem unstable, most of all where that element is among its competing phases.", "r²SCAN can give a metal moments that are too large, or that the real one lacks, and can choose the wrong order."], "structure": {"cell": {"a": 7.107, "c": 3.007}, "sites": [["Mg", "2a", 0, 0, 0], ["Nb", "4h", 0.1657, 0.6657, 0.5], ["Co", "4g", 0.3708, 0.8708, 0]], "relaxed_in": "r²SCAN", "starting_structure": "a calculated one from the Alexandria database"}, "values": {"mean_charges_e": {"Mg": 1.51, "Nb": 0.62, "Co": -1.38}, "mean_basin_volumes_Å3": {"Mg": 5.9, "Nb": 17.3, "Co": 17.8}}, "ground_state": {"method": "r²SCAN", "program": "our DFT code", "energy_above_hull_meV_per_atom": 94, "magnetic_order": "antiferromagnetic"}, "run_times": {"this_property": ["Our DFT code, r²SCAN single point with Bader charges (10 atoms, 550 k-points, spin-polarised): 45 s on 16 vCPUs (AMD EPYC)."]}}